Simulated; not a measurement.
{"formula": "Li14MgSi4", "space_group": "I-42d", "property": "band gap", "method": {"name": "HSE06, without phonons or spin–orbit coupling, but for the values that name the coupling", "program": "dft", "known_error": "In our tests on 27 semiconductors to which it gave under 1 eV, HSE06 missed the measured gap by 0.2 eV on average."}, "notes": ["HSE06's band edges were sought on its k-mesh, at points where the ground state's bands lie at or near their edges, and where its own levels pointed to a narrower gap. So a place that symmetry doesn't fix is usually taken from those bands, and is only rough.", "Coordinates of k are in the reciprocal axes of the conventional cell."], "values": {"band_gap_eV": 0.39, "gap_type": "indirect", "valence_top_at": "Γ", "conduction_bottom_at": "near k = (0, 0, 0.56)", "least_direct_gap_eV": 0.51, "least_direct_gap_at": "near k = (0, 0, 0.26)", "band_gap_with_spin_orbit_eV": 0.38}, "structure": {"cell": {"a": 10.663, "c": 10.663}, "sites": [["Li", "8d", 0.3759, 0.25, 0.125], ["Li", "16e", 0.0378, 0.6268, 0.0185], ["Li", "16e", 0.0998, 0.6266, 0.6646], ["Li", "16e", 0.155, 0.2165, 1.0001], ["Mg", "4a", 0, 0, 0], ["Si", "16e", 0.0407, 0.704, 0.4176]], "relaxed_in": "r²SCAN", "starting_structure": "a calculated one from the Materials Project"}, "ground_state": {"method": "r²SCAN", "program": "dft", "energy_above_hull_meV_per_atom": 0, "band_gap_eV": 0.25, "magnetic_order": "none"}, "notes_on_the_results": {"notes": ["The gap with spin–orbit coupling is HSE06's, less the 0.01 eV that the coupling takes from the gap in r²SCAN on this structure."]}, "run_times": {"this_property": ["HSE06 single point with band energies, 3 runs (38 atoms, 3×3×3 k-mesh): from 78 s (bands at 8 k-points) to 2.0 min (bands at 11 k-points) on 16 vCPUs, summing to 5.1 min.", "r²SCAN+SOC single point with band energies (38 atoms, 3×3×3 k-mesh, with a search for the band edges over many further k-points): 48 s on 16 vCPUs (AMD EPYC).", "Together these used 95 vCPU-minutes.", "Of these, the runs added for a study of the band edges with spin–orbit coupling (methods run: r²SCAN+SOC) used 13 vCPU-minutes.", "A calculation may also rest on runs that weren't added for it."]}}